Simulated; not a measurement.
{"formula": "KYHgSe3", "space_group": "Cmcm", "property": "Bader charges", "method": {"name": "r²SCAN+rVV10, with Bader's analysis of the density", "program": "our DFT code", "known_error": "In our tests on over 100 crystals, our DFT code's and VASP's mean charges of an element differed by 0.01 e in the median, and by about 0.3 e at most, in perchlorates, where our DFT code's match a calculation with all the electrons."}, "notes": ["Sites are numbered by element in the order of the structure's list, and are given only where an element's atoms differ by 0.05 e or more.", "A Bader charge is not an oxidation state: in a salt it's usually smaller, and in an alloy it also counts how the atoms share the space.", "Our own script averages the atoms' charges, and gives any maximum of the density on a bond between two like atoms of a non-metal or metalloid to those atoms.", "The values leave out spin–orbit coupling.", "The remaining notes are on the crystal's structure and ground state.", "The gap in r²SCAN+rVV10 is typically 20 to 30% too narrow, by our tests.", "With spin–orbit coupling a gap in r²SCAN+rVV10 is usually too narrow, so it needn't be nearer the real one than the gap without."], "values": {"mean_charges_e": {"K": 0.83, "Y": 1.98, "Hg": 0.2, "Se": -1.0}, "charges_of_unlike_sites_e": {"Se1": -0.97, "Se2": -1.02}, "mean_basin_volumes_Å3": {"K": 21.7, "Y": 15.2, "Hg": 24.0, "Se": 35.7}}, "structure": {"cell": {"a": 4.201, "b": 14.551, "c": 11.001}, "sites": [["K", "4c", 0, 0.2518, 0.25], ["Y", "4a", 0, 0, 0], ["Hg", "4c", 0, 0.5457, 0.25], ["Se", "4c", 0, 0.9272, 0.25], ["Se", "8f", 0, 0.367, 0.5449]], "relaxed_in": "r²SCAN+rVV10", "starting_structure": "a calculated one from the Open Quantum Materials Database"}, "ground_state": {"method": "r²SCAN+rVV10", "program": "our DFT code", "energy_above_hull_meV_per_atom": 41, "magnetic_order": "none"}, "run_times": {"this_property": ["Our DFT code, r²SCAN+rVV10 single point with Bader charges (12 atoms, 108 k-points): 66 s on 4 vCPUs (Intel Xeon)."]}}